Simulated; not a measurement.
{"formula": "Pt12In3Ge", "space_group": "P4/mmm", "property": "plasma frequency and Fermi velocity", "method": {"name": "r²SCAN", "program": "The DFT code and BoltzTraP2 26.3.1", "known_error": "In our tests on 28 metals, its plasma frequencies missed the measured ones by 13% in the median and were mostly too high, most of all in the magnets Fe and FeSn, at 1.7 and 2.6 times the measured."}, "notes": ["BoltzTraP2 interpolated the bands from 1309 irreducible k-points. The sums over the Fermi surface are at 300 K, without spin–orbit coupling. The plasma frequency is Drude's, unscreened. All electrons are taken to have one mean free path λ, which isn't calculated. Correlations that make electrons heavier are left out."], "values": {"plasma_frequency_eV": 3.46, "rms_fermi_velocity_1e5_m_per_s": 3.22, "resistivity_times_mean_free_path_1e-16_ohm_m2": 14.4, "lowest_plasma_frequency_eV": 3.03, "highest_plasma_frequency_eV": 3.65, "resistivity_times_mean_free_path_along_best_axis_1e-16_ohm_m2": 13.1, "resistivity_times_mean_free_path_along_worst_axis_1e-16_ohm_m2": 18.0}, "structure": {"cell": {"a": 3.991, "c": 15.984}, "sites": [["Pt", "1a", 0, 0, 0], ["Pt", "1b", 0, 0, 0.5], ["Pt", "2g", 0, 0, 0.254], ["Pt", "4i", 0, 0.5, 0.1264], ["Pt", "4i", 0, 0.5, 0.3805], ["In", "1c", 0.5, 0.5, 0], ["In", "2h", 0.5, 0.5, 0.2515], ["Ge", "1d", 0.5, 0.5, 0.5]], "relaxed_in": "r²SCAN", "starting_structure": "a calculated one from the Alexandria database"}, "ground_state": {"method": "r²SCAN", "program": "dft", "energy_above_hull_meV_per_atom": 25, "magnetic_order": "none"}, "notes_on_the_results": {"notes": ["The plasma frequency is 3.65 eV in the ab plane and 3.03 along c, with a root mean square of 3.46. On their own k-mesh, these sums have 0.70 states per eV and atom at the Fermi level.", "The resistivity times λ is 13.1 × 10⁻¹⁶ Ω m² in the ab plane and 18.0 along c, with a harmonic mean of 14.4.", "The remaining notes are on the crystal's structure and ground state.", "Spin–orbit coupling takes the ground state's density of states at the Fermi level from 0.68 to 0.53 per eV per atom."]}, "run_times": {"this_property": ["r²SCAN single point with band energies, 10 runs (16 atoms, 196 k-points): from 9 s (bands at 40 k-points) to 2.0 min (bands at 320 k-points) on 16 vCPUs, summing to 5.7 min.", "BoltzTraP2, band interpolation and Boltzmann transport, 5 runs (16 atoms): from 3 s (12 bands, 40 irreducible k-points) to 12 s (13 bands, 1,309 irreducible k-points) on 4 vCPUs (AMD EPYC), summing to 29 s.", "Together these used 94 vCPU-minutes."]}}